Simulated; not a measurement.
{"formula": "HfNi2Si2", "space_group": "I4/mmm", "property": "phonon spectrum", "method": {"name": "harmonic phonons by finite displacements in r²SCAN", "program": "The DFT code for the forces and phonopy 4.13 for the interpolation, with our own scripts for the force constants and sums", "known_error": "In our tests on crystals that r²SCAN makes metals without moments, the entropy at 298 K was typically 2% from the measured one and at worst 13% too low (13 crystals), the highest optical frequency at Γ, without any longitudinal shift, typically 4% and at worst 14% (14), and the zone's boundary wasn't tested."}, "notes": ["The force constants are from frozen waves at 4 distinct wavevectors, on a superlattice that is at least 7 Å across.", "The electrons are smeared by 0.15 eV, which weakens any anomaly that comes from the Fermi surface.", "On a superlattice under 10 Å across the displacements may be off by 5% or more, since it has few of the long waves on which they rest.", "The sums over the modes are given whether or not the crystal survives to each temperature, and leave out anharmonicity, thermal expansion and the electrons' part.", "The k-points can move a metal's low modes far: in our tests a denser mesh raised one by half in one metal, and made a large imaginary one real in another.", "An instability that the Fermi surface causes between the calculated wavevectors could be missed, as could a weak one to a uniform strain.", "The Debye temperature is that of a Debye spectrum with the same mean frequency, and can lie far from the usual one, which rests on the sound waves.", "The dispersion's lines are in the reciprocal axes of the conventional cell, and run from Γ up to the wave that doubles the primitive cell. A point with * is interpolated, which is least sure for the lowest branches, and can make a real mode imaginary. On a superlattice under 10 Å across, a low mode with * can be off by half or more, as one was in our test of HfVGe.", "Wavevectors q are in the reciprocal axes of the conventional cell.", "The values leave out spin–orbit coupling."], "values": {"has_imaginary_modes": false, "highest_frequency_cm-1": 514, "optical_frequencies_at_gamma_cm-1": [138, 138, 139, 172, 197, 197, 356, 387, 387, 394, 394, 514], "frequencies_at_zone_boundary_cm-1": {"q = (0, 0, 1)": [86, 86, 98, 118, 118, 197, 202, 208, 208, 334, 380, 380, 397, 397, 502], "q = (1/2, 0, 1/2)": [93, 109, 110, 120, 148, 150, 173, 199, 218, 353, 384, 385, 385, 387, 502], "q = (1/2, 1/2, 0)": [99, 102, 105, 131, 154, 176, 217, 218, 255, 369, 385, 385, 385, 391, 501]}, "dispersion_cm-1": {"(ζ, 0, 0)": {"ζ = 0": [0, 0, 0, 138, 138, 139, 172, 197, 197, 356, 387, 387, 394, 394, 514], "ζ = 1/4*": [67, 71, 98, 128, 135, 135, 182, 192, 204, 353, 383, 385, 390, 395, 509], "ζ = 1/2*": [93, 108, 109, 133, 149, 149, 157, 205, 218, 354, 384, 385, 386, 386, 502], "ζ = 3/4*": [87, 96, 96, 124, 143, 177, 191, 203, 220, 339, 381, 382, 392, 394, 501], "ζ = 1": [86, 86, 98, 118, 118, 197, 202, 208, 208, 334, 380, 380, 397, 397, 502]}, "(ζ, ζ, 0)": {"ζ = 0": [0, 0, 0, 138, 138, 139, 172, 197, 197, 356, 387, 387, 394, 394, 514], "ζ = 1/8*": [43, 49, 81, 132, 132, 144, 181, 195, 197, 354, 385, 386, 392, 395, 511], "ζ = 1/4*": [79, 86, 110, 124, 128, 188, 191, 194, 201, 353, 382, 386, 388, 396, 505], "ζ = 3/8*": [97, 97, 108, 130, 139, 184, 208, 212, 237, 361, 383, 386, 389, 391, 502], "ζ = 1/2": [99, 102, 105, 131, 154, 176, 217, 218, 255, 369, 385, 385, 385, 391, 501]}, "(0, 0, ζ)": {"ζ = 0": [0, 0, 0, 138, 138, 139, 172, 197, 197, 356, 387, 387, 394, 394, 514], "ζ = 1/4*": [29, 29, 48, 136, 136, 144, 177, 198, 198, 354, 386, 386, 394, 394, 512], "ζ = 1/2*": [55, 55, 81, 131, 131, 161, 188, 202, 202, 347, 383, 383, 396, 396, 508], "ζ = 3/4*": [76, 76, 95, 123, 123, 185, 198, 206, 206, 339, 381, 381, 396, 396, 504], "ζ = 1": [86, 86, 98, 118, 118, 197, 202, 208, 208, 334, 380, 380, 397, 397, 502]}}, "density_of_states": {"bin_width_cm-1": 40, "percent_of_modes": [0, 3, 17, 15, 12, 12, 1, 0, 6, 27, 0, 0, 7]}, "mean_frequency_cm-1": 249, "mean_frequency_by_element_cm-1": {"Hf": 104, "Ni": 208, "Si": 363}, "debye_temperature_of_the_mean_frequency_K": 478, "widest_gap_cm-1": 104, "branch_groups": [{"branches": 9, "range_cm-1": [0, 255], "kinetic_energy_percent": {"Ni": 56, "Hf": 33, "Si": 11}}, {"branches": 1, "range_cm-1": [334, 370], "kinetic_energy_percent": {"Si": 76, "Ni": 24}}, {"branches": 4, "range_cm-1": [379, 397], "kinetic_energy_percent": {"Si": 82, "Ni": 17}}, {"branches": 1, "range_cm-1": [501, 514], "kinetic_energy_percent": {"Si": 96}}], "zero_point_energy_meV_per_atom": 46.3, "vibrational_free_energy_meV_per_atom": {"50 K": 46, "100 K": 44, "200 K": 30, "298 K": 8, "600 K": -102, "1000 K": -305}, "vibrational_entropy_J_per_K_mol_atoms": {"50 K": 2.0, "100 K": 7.5, "200 K": 18.0, "298 K": 26.1, "600 K": 42.2, "1000 K": 54.7}, "isochoric_heat_capacity_J_per_K_mol_atoms": {"50 K": 4.7, "100 K": 11.5, "200 K": 18.8, "298 K": 21.7, "600 K": 24.0, "1000 K": 24.6}, "isochoric_specific_heat_at_298_K_J_per_g_K": 0.308, "mean_on_site_force_constant_N_per_m": {"Hf": 123, "Ni": 176, "Si": 236}, "rms_displacement_along_one_axis_at_298_K_Å": {"Hf": 0.068, "Ni": 0.07, "Si": 0.067}, "rms_displacement_along_one_axis_at_0_K_Å": {"Hf": 0.031, "Ni": 0.04, "Si": 0.044}, "rms_displacement_by_axis_at_298_K_Å": {"Hf": {"c": 0.072, "perpendicular to c": 0.066}, "Ni": {"c": 0.077, "perpendicular to c": 0.066}, "Si": {"c": 0.065, "perpendicular to c": 0.068}}}, "structure": {"cell": {"a": 3.727, "c": 9.607}, "sites": [["Hf", "2a", 0, 0, 0], ["Ni", "4d", 0, 0.5, 0.25], ["Si", "4e", 0, 0, 0.3802]], "relaxed_in": "r²SCAN", "starting_structure": "a calculated one from the Materials Project"}, "ground_state": {"method": "r²SCAN", "program": "dft", "energy_above_hull_meV_per_atom": 0, "magnetic_order": "none"}, "notes_on_the_results": {"notes": ["The zone's boundary is listed only where a wave doubles the cell. The softest mode there has 90% of its kinetic energy on Hf, and moves the atoms mostly perpendicular to c. Hf moves furthest."]}, "run_times": {"this_property": ["r²SCAN single point (5 atoms, 1,600 k-points): 13 s on 4 vCPUs (Intel Xeon).", "r²SCAN single point, 17 runs: from 12 s (5 atoms, 1,600 k-points) to 67 s (10 atoms, 800 k-points) on 16 vCPUs, summing to 10 min.", "phonopy, phonon spectrum and thermal properties from given force constants (5 atoms): 2 s on 4 vCPUs (AMD EPYC).", "phonopy, phonon density of states from given force constants (5 atoms): 2 s on 4 vCPUs (AMD EPYC).", "phonopy, phonon dispersion from given force constants (5 atoms): 2 s on 4 vCPUs (AMD EPYC).", "Together these used 2.8 vCPU-hours."]}}